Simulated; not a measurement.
{"formula": "La3AsN", "space_group": "C2/m", "property": "plasma frequency and Fermi velocity", "method": {"name": "r²SCAN+rVV10", "program": "The DFT code and BoltzTraP2 26.3.1", "known_error": "In our tests on 28 metals, its plasma frequencies missed the measured ones by 13% in the median and were mostly too high, most of all in the magnets Fe and FeSn, at 1.7 and 2.6 times the measured."}, "notes": ["BoltzTraP2 interpolated the bands from 810 irreducible k-points. The sums over the Fermi surface are at 300 K, without spin–orbit coupling. The plasma frequency is Drude's, unscreened. All electrons are taken to have one mean free path λ, which isn't calculated. Correlations that make electrons heavier are left out.", "These are the figures of the magnetic order that is given, and can change much with that order.", "The remaining notes are on the crystal's structure and ground state.", "r²SCAN+rVV10 can give a metal moments that are too large, or that the real one lacks, and can choose the wrong order."], "values": {"plasma_frequency_eV": 1.53, "rms_fermi_velocity_1e5_m_per_s": 2.34, "resistivity_times_mean_free_path_1e-16_ohm_m2": 53.7, "lowest_plasma_frequency_eV": 1.15, "highest_plasma_frequency_eV": 1.7, "resistivity_times_mean_free_path_along_best_axis_1e-16_ohm_m2": 43.5, "resistivity_times_mean_free_path_along_worst_axis_1e-16_ohm_m2": 86.5}, "structure": {"cell": {"a": 16.217, "b": 4.116, "c": 8.387, "beta": 96.73}, "sites": [["La", "4i", 0.0402, 0, 0.3147], ["La", "4i", 0.1563, 0, 0.972], ["La", "4i", 0.3296, 0, 0.38], ["As", "4i", 0.3129, 0, 0.7561], ["N", "4i", 0.0899, 0, 0.5927]], "relaxed_in": "r²SCAN+rVV10", "starting_structure": "a calculated one from the Alexandria database"}, "ground_state": {"method": "r²SCAN+rVV10", "program": "dft", "energy_above_hull_meV_per_atom": 104, "magnetic_order": "antiferromagnetic"}, "notes_on_the_results": {"notes": ["The plasma frequency is 1.70 eV along a, 1.68 along b and 1.15 normal to the ab plane, with a root mean square of 1.53. On their own k-mesh, these sums have 0.45 states per eV and atom at the Fermi level.", "The resistivity times λ is 43.5 × 10⁻¹⁶ Ω m² at 3° from a, 46.9 along b and 86.5 at 3° from the normal to the ab plane, with a harmonic mean of 53.7."]}, "run_times": {"this_property": ["r²SCAN+rVV10 single point with band energies, 8 runs (20 atoms, 180 k-points, spin-polarised): from 56 s (bands at 43 k-points) to 5.8 min (bands at 320 k-points) on 16 vCPUs, summing to 21 min.", "BoltzTraP2, band interpolation and Boltzmann transport, 4 runs (20 atoms, 14 bands): from 3 s (43 irreducible k-points) to 5 s (810 irreducible k-points) on 4 vCPUs (Intel Xeon), summing to 14 s.", "Together these used 5.5 vCPU-hours."]}}